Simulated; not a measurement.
{"step": "SiH2F* → SiHF* + H*", "face": "CoSi₂(110)", "about": "Part of a network of reactions for the thermal atomic layer deposition of CoSi2 on itself. The slab was cut from the crystal at rev-vdW-DF2's lattice (a = 5.349 Å), and is 7.6 Å thick, with its lowest 60% of atoms held and Co and Si outermost. In rev-vdW-DF2 its surface energy is 16% above that of the lowest face that was tried, (111), at chemical potentials midway between those of the film's equilibria with its two neighbouring solids. In rev-vdW-DF2's tests of this slab with Cl, CO and an adatom, a finer k-mesh than the energies' moved an energy of adsorption by up to 0.03 eV (1.8%), a wider cell (where the site was the same) by 0.02 eV (1.3%), and more held layers by 0.03 eV (1.8%), where the percentages are of those energies' mean size.", "method": "Plane-wave PAW DFT in our DFT code. rev-vdW-DF2 made the structures and vibrations, from starts that learned potentials proposed, and r²SCAN+rVV10, optB88-vdW and RPBE are single points on those structures. optB88-vdW is close kin to rev-vdW-DF2, so their agreement shows little, and RPBE has no dispersion, so it binds large fragments too weakly. A star marks what is adsorbed. Each fragment is alone in its cell on a clean face, where a film that grows is crowded and rough. Energies are electronic, with no zero-point energy unless they say so. The slab is Co30Si60, with its lowest 54 atoms held, in a cell of 1.21 nm² by 25 Å, with a dipole correction. Its k-mesh is 2×2 shifted for structures and 3×3 shifted for energies, which are extrapolated from a Gaussian smearing of 0.2 eV. Each energy had a search for lower electronic states. rev-vdW-DF2's also tested for a magnet, and the other methods have spin only where it found one. Wavenumbers are with the slab held still, so by the reduced mass the stretch of a bond to one of its atoms is too low, by up to about half where that atom is much the lighter. Reactants and products are each at their lowest found, and apart, from runs that aren't among those timed here. Atoms count as bonded within 1.22 times the sum of their covalent radii plus 0.1 Å, and hollows of different stacking aren't told apart.", "search": "The learned potential PET-MAD began 18 scans and 40 guesses with the bonds half made, and refined the lowest, which it also tried at 24 other places. Another learned potential climbed from 32 copies of the lowest tops. DFT tried 3 of the lowest paths, and a lower one may exist. Moves between sites and conformers are taken to be faster than the step. One calculator jumped between all these structures, which is the likely cause of any warning on its trajectory's energy.", "known_errors": ["Against 15 barriers of small molecules on Ru, Rh, Ir and NiAl, derived from measurements (three are those of functionals that match molecular beams, one of them RPBE), the mean absolute error was 0.41 eV (46% of the mean size) in rev-vdW-DF2, 0.50 (55%) in r²SCAN+rVV10, 0.35 (39%) in optB88-vdW and 0.16 (18%) in RPBE. On average rev-vdW-DF2 put the 7 from the gas 0.56 eV (77%) too low, the 5 splittings on the surface 0.29 eV (31%) too low and the 3 recombinations 0.28 eV (22%) too high. In rev-vdW-DF2, 29 differences between them of over 0.2 eV (0.87 on average) were 58% off, and 86% had the right sign. So rev-vdW-DF2 missed our pass mark (0.2 eV and 25%, with differences under 50% off and 85% right in sign). RPBE met it. Trends between faces are barely tested. No measured case had a halogen, a precursor or a large ligand, or was on Mo or a silicide.", "A random 162 steps were searched again on PET-MAD alone, about three times as hard and from another seed. In rev-vdW-DF2 its top was over 0.1 eV lower (about 14% of a typical barrier) in 24, and that much higher in 11. Only 10 of the lower ones were converged saddles that lead to the products, and those were at most 0.5 eV lower.", "As a test of the program alone, VASP made r²SCAN+rVV10 single points on the same structures for 1099 steps of smaller fragments without spin. Its barriers differed from our DFT code's by a mean 0.004 eV (0.6% of their mean size), and by at most 0.03."], "outcome": "The top is a saddle that was converged on DFT's forces, with a negative curvature along its mode. DFT relaxations from its two sides gave the structures before and after it. Those could stop at 0.05 eV/Å, so either may be a shelf and no true minimum.", "top_above_the_reactants_eV": {"rev-vdW-DF2": 0.13, "r²SCAN+rVV10": 0.16, "optB88-vdW": 0.14, "RPBE": 0.12, "range": "0.04 eV, 29% of their mean size (0.03 eV without RPBE)"}, "reaction_energy_eV": {"rev-vdW-DF2": 0.09, "r²SCAN+rVV10": 0.03, "optB88-vdW": 0.12, "RPBE": 0.13, "range": "0.10 eV, of values near zero (0.09 eV without RPBE)", "signs": "too near zero to tell"}, "rates": {"about": "By transition-state theory, at kT/h over the highest in free energy of the top and the two sides, with no tunnelling, diffusion or count of equivalent paths. Where two fragments meet, a constant is per site, and is to be multiplied by both coverages. The adsorbate's atoms vibrate harmonically on a rigid slab, with imaginary modes and those under 50 cm⁻¹ raised to that, which understates the entropy of what is loosely bound.", "°C": [200, 300, 400], "forward": {"rev-vdW-DF2_zero_point_change_to_the_top_eV": -0.07, "rev-vdW-DF2_prefactor_over_the_top_at_300_°C_per_s": "1.2e+13", "log10_rate_constant_per_s": {"rev-vdW-DF2": [12.4, 12.6, 12.7], "r²SCAN+rVV10": [12.0, 12.2, 12.4], "optB88-vdW": [12.3, 12.5, 12.6], "RPBE": [12.1, 12.4, 12.7], "range": [0.4, 0.4, 0.3], "range_without_RPBE": [0.4, 0.4, 0.3]}}, "backward": {"rev-vdW-DF2_zero_point_change_to_the_top_eV": -0.04, "rev-vdW-DF2_prefactor_over_the_top_at_300_°C_per_s": "6.7e+12", "log10_rate_constant_per_s": {"rev-vdW-DF2": [12.7, 12.8, 12.8], "r²SCAN+rVV10": [11.7, 12.0, 12.1], "optB88-vdW": [13.0, 13.0, 13.0], "RPBE": [13.0, 13.1, 13.1], "range": [1.3, 1.1, 1.0], "range_without_RPBE": [1.3, 1.0, 0.9]}}}, "in_rev-vdW-DF2": {"apart": {"SiH2F*": "Si to 1 Co and 1 Si; H to 1 Co", "SiHF*": "Si to 1 Co and 1 Si", "H*": "H to 1 Co and 1 Si"}, "along_the_path": {"before": {"eV_against_the_top_on_the_structures_mesh": -0.12, "parting_Si2–H3_Å": 1.69, "bonded": "Si to 1 Co and 1 Si; H to 1 Co"}, "top": {"eV_against_the_top_on_the_structures_mesh": 0.0, "parting_Si2–H3_Å": 2.27, "bonded": "Si to 1 Co and 1 Si; H to 1 Co"}, "after": {"eV_against_the_top_on_the_structures_mesh": -0.04, "parting_Si2–H3_Å": 2.73, "bonded": "Si to 1 Co and 1 Si; H to 1 Co and 1 Si"}}, "at_the_top": {"bonds_to_the_slab_Å": {"Si2–Co(s)": [2.22], "Si2–Si(s)": [2.37], "H3–Co(s)": [1.53]}, "own_bonds_Å": {"F1–Si2": 1.62, "Si2–H4": 1.49}, "bader_charge_e": 0.02, "bader_charges_e": {"F1": -0.86, "Si2": 1.7, "H3": -0.19, "H4": -0.64}, "work_function_eV": {"clean": 5.09, "with_it": 5.22}, "d_band_centre_of_the_bonded_atoms_when_clean_eV": -1.17, "largest_move_of_a_slab_atom_Å": 0.16, "wavenumbers_cm-1": "410i 60 107 188 222 340 419 520 796 824 1800 2148", "structure_Å": "F1 0.00 0.00 3.13; Si2 -0.96 0.42 1.90; H3 0.53 2.04 1.39; H4 -2.28 0.67 2.55; Co(s) -0.03 1.38 0.13; Si(s) -0.69 -1.02 0.03"}}, "run_times": ["a search for a fragment's poses with the learned potential PET-MAD (94 atoms): 190 s on 16 vCPUs (AMD EPYC).", "a search for a step's saddles with the learned potential PET-MAD (94 atoms): 1,524 s on 16 vCPUs (Intel Xeon).", "rev-vdW-DF2 search for a saddle and its ends in our DFT code, with the learned potential PET-MAD choosing the steps, 2 runs (94 atoms): 338 to 1,259 s each on 16 vCPUs (Intel Xeon).", "rev-vdW-DF2 relaxation of a slab in our DFT code (90 atoms): 25 s on 16 vCPUs (AMD EPYC).", "rev-vdW-DF2 single point on a slab in our DFT code, with a search for lower electronic states, 3 runs (90 to 94 atoms): 59 to 470 s each on 16 vCPUs (AMD EPYC, Intel Xeon).", "r²SCAN+rVV10 single point on a slab in our DFT code, with a search for lower electronic states, 2 runs (90 to 94 atoms): 132 to 190 s each on 16 vCPUs (AMD EPYC, Intel Xeon).", "optB88-vdW single point on a slab in our DFT code, with a search for lower electronic states, 2 runs (90 to 94 atoms): 92 to 154 s each on 16 vCPUs (Intel Xeon).", "RPBE single point on a slab in our DFT code, with a search for lower electronic states, 2 runs (90 to 94 atoms): 38 to 57 s each on 16 vCPUs (AMD EPYC).", "searches for saddles and their ends with a learned potential, and not DFT (94 atoms): 7 s on one shared H100.", "rev-vdW-DF2 force constants of an adsorbate by finite differences in our DFT code (94 atoms): 553 s on 16 vCPUs (Intel Xeon)."]}